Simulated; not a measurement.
{"material": "amorphous SiO₂/largely crystalline HfO₂ with an oxide layer of 75% Pr and 25% Ba", "family": "dipole layers between amorphous silica and largely crystalline hafnia", "design": {"dopant": "Ba", "codopant": "Pr", "share": 75}, "added_cations_1e14_per_cm2": {"Ba": 1.81, "Pr": 5.44}, "method": "Learned potentials made this structure. NEP89 quenched the two films, and PET-MAD relaxed them, and then, with every mass set to 25 u, melted the middle of the stack at 5000 K, held it at 3200 K for 4.5 ps, cooled it to 1400 K in 9 ps and then to 100 K, and relaxed it. r²SCAN in our DFT code at 500 eV (PAW, Γ point, dipole correction) then relaxed it for up to 12 steps, towards 0.12 eV/Å. Atoms tagged 0 stayed where the potentials put them, and those tagged 2 moved as one body. The undoped stacks' and crystalline oxides' values were calculated beforehand in our DFT code, with the same PAW files. A threshold shift is the vacuum step of a blank, which is the same stack with a layer of HfO₂, less this stack's. The learned potential is poor for open 4f shells, so it melted La in place of Pr, and only the DFT relaxation tells the two apart. There Pr is trivalent, with its 4f electrons held in the core, so their levels are left out of the gap.", "check_against_measurements": "This method missed its check: for six elements, differences between mean shifts were 0.32 V off, where 0.25 was allowed and predicting no change gives 0.44. That supports a large change's direction, and not its size. The other quantities are unchecked. No measured shift was compared for Ba. No measured shift was compared for Pr.", "limits": "There is no silicon channel, gate metal or fixed charge, and the layer was put at the interface by hand. The potentials have no explicit long-range electrostatics. PET-MAD's energies favour large dipoles more than r²SCAN's do, so it probably exaggerates differences between layers. The slab's free faces can set its gap. The melt's height is fixed by an assumed volume for each oxide, which the added thickness mostly repeats.", "note": "This is one small glass. Its step scatters from glass to glass by 0.6 to 1.2 V, depending on the layer, so only the mean of many is a prediction. A state's shares are as our DFT code divides it among the atoms, and another division would give other shares.", "caution": "Some of these results are doubtful; see the notes after them.", "zero_of_the_shifts": "The blank only adds HfO₂ to HfO₂, which should shift nothing, yet its vacuum step lies 0.26 ± 0.05 V from that of the stack with no layer, for an unknown cause. So the zero of these shifts is unsure by about that much, and those from the blank were mostly more negative than the measured ones.", "threshold_shift_of_all_cells_V": {"mean": -0.905, "standard_error": 0.081, "cells": 128, "mean_from_the_stack_with_no_layer": -0.641}, "r2SCAN": {"vacuum_step_hafnia_less_silica_eV": 0.183, "slab_gap_eV": 3.909, "highest_filled_state_shares": {"O": 0.95, "Si": 0.0, "Hf": 0.05, "Ba": 0.0, "Pr": 0.0}, "lowest_empty_state_shares": {"O": 0.7, "Si": 0.28, "Hf": 0.01, "Ba": 0.0, "Pr": 0.02}, "threshold_shift_V": -1.473, "largest_force_left_eV_per_angstrom": 0.455, "dopants": {"Ba": {"effective_coordination_number": 7.13, "oxygen_bond_angstrom": 2.766, "share_of_its_oxygens_on_Si": 0.14, "share_of_its_oxygens_on_Hf": 0.86}, "Pr": {"effective_coordination_number": 5.36, "oxygen_bond_angstrom": 2.413, "share_of_its_oxygens_on_Si": 0.44, "share_of_its_oxygens_on_Hf": 0.6}}, "Si_O_Si_bridges": 42, "oxygens_on_one_Si": 11, "O_O_bonds": 0}, "structure_from_the_learned_potentials": {"cell_angstrom": [10.5, 10.5, 30.0], "elements": "O Si O Si O O O Si Si Si Si O O O O O O O Si O O O O O O O O Si Si O O O Si Si Si Si O O O O O Si O Si Si O O Si O O O Si Si Si O O Si O O O O O O O O O O Si Si O O Si O O O Hf Hf O O O O Hf Hf O O Hf O O O Hf Hf O Hf O O O O O O Hf Hf Hf O Hf Hf O O O O O O O O O Hf Hf Hf O O O O Hf Hf O O O Hf O O Hf O Hf Hf O Hf O O O O Hf O O O O Ba O Pr O O Pr Pr Pr O O O O O O Pr O Pr Ba O", "tags": "0001110010001000011100110010001011000011000011100001111111001111101111101221112211222212211111211122221112111111111222212222221111212121221222221111111111111111111", "positions_angstrom": [[5.39, 8.342, 6.082], [2.246, 3.444, 6.165], [2.34, 6.485, 8.15], [0.802, 8.943, 11.38], [9.012, 5.246, 10.915], [6.072, 10.056, 12.242], [1.194, 2.421, 5.448], [0.856, 8.887, 6.664], [7.705, 4.475, 10.342], [4.861, 2.137, 6.78], [2.404, 6.354, 6.52], [0.125, 1.775, 7.773], [9.979, 9.124, 10.419], [1.341, 10.381, 6.226], [5.27, 7.155, 8.397], [6.27, 3.005, 6.792], [5.158, 4.375, 8.64], [3.439, 3.494, 10.586], [1.002, 1.532, 11.557], [6.078, 7.447, 12.474], [3.773, 2.955, 5.873], [7.704, 4.504, 8.676], [7.801, 9.04, 16.862], [4.383, 5.391, 12.764], [3.962, 6.274, 6.152], [1.108, 8.76, 8.261], [2.011, 8.196, 10.537], [6.443, 4.4, 7.645], [5.823, 9.786, 6.695], [7.312, 9.922, 6.106], [8.084, 0.318, 10.683], [1.628, 7.661, 5.925], [6.238, 6.019, 15.409], [6.304, 0.561, 13.472], [0.986, 2.712, 8.753], [5.941, 8.342, 9.253], [6.418, 5.698, 6.653], [5.719, 9.681, 8.324], [1.31, 10.448, 11.8], [0.512, 8.2, 12.734], [4.353, 1.982, 8.331], [0.433, 1.247, 6.269], [5.031, 0.62, 6.222], [8.786, 10.09, 6.659], [7.392, 8.742, 15.324], [4.944, 8.525, 10.495], [3.838, 8.95, 12.987], [1.553, 7.498, 9.163], [9.752, 8.802, 6.396], [9.444, 0.815, 5.807], [1.853, 4.984, 5.83], [5.883, 5.838, 12.55], [0.073, 5.192, 10.405], [5.137, 8.722, 12.095], [9.913, 1.865, 11.876], [1.863, 2.209, 12.728], [8.324, 1.637, 11.538], [7.747, 2.904, 10.735], [0.121, 3.906, 9.4], [8.699, 10.322, 8.274], [7.529, 8.366, 9.652], [6.502, 5.16, 11.179], [4.972, 1.269, 14.0], [0.291, 6.544, 9.558], [1.405, 1.787, 10.008], [2.088, 3.343, 7.764], [0.924, 5.164, 11.756], [8.602, 9.62, 9.735], [4.158, 3.296, 9.262], [6.881, 10.183, 14.736], [7.579, 1.532, 12.996], [5.295, 6.881, 6.795], [7.489, 2.922, 15.927], [7.881, 0.336, 24.548], [7.552, 9.086, 22.735], [9.93, 5.262, 20.433], [5.398, 8.898, 20.318], [8.114, 5.631, 19.325], [10.321, 0.341, 24.497], [5.024, 9.092, 22.539], [0.996, 3.941, 20.989], [0.251, 2.09, 20.347], [1.19, 3.836, 23.024], [2.63, 3.835, 24.55], [5.071, 7.341, 24.497], [9.026, 5.586, 24.124], [7.413, 5.803, 16.493], [7.88, 3.836, 24.552], [2.303, 2.086, 22.736], [7.616, 1.911, 20.391], [7.779, 3.973, 17.553], [4.746, 9.955, 18.747], [8.009, 7.354, 18.168], [5.83, 4.542, 18.204], [2.63, 0.335, 24.55], [3.835, 2.416, 17.579], [9.222, 0.766, 20.166], [9.687, 6.868, 17.125], [7.553, 2.087, 22.736], [3.775, 5.585, 24.125], [3.776, 9.084, 24.124], [6.44, 3.838, 23.025], [0.786, 1.196, 15.492], [5.772, 5.52, 20.008], [0.345, 9.338, 19.816], [2.302, 9.086, 22.735], [9.733, 3.941, 17.002], [3.782, 4.999, 19.574], [1.019, 7.024, 15.371], [7.235, 2.254, 18.537], [0.652, 0.032, 18.11], [9.129, 8.515, 19.293], [5.951, 7.461, 18.565], [1.635, 8.275, 18.577], [3.873, 4.46, 17.402], [1.189, 0.336, 23.024], [9.026, 2.087, 24.125], [10.321, 3.841, 24.494], [10.275, 2.093, 22.54], [6.449, 7.273, 20.959], [7.881, 7.336, 24.549], [1.19, 7.336, 23.022], [9.026, 9.086, 24.124], [2.63, 7.335, 24.548], [10.274, 9.095, 22.538], [10.274, 5.595, 22.538], [2.262, 6.538, 19.578], [1.492, 2.408, 18.869], [1.286, 0.376, 20.895], [1.915, 1.495, 17.156], [2.303, 5.585, 22.735], [0.72, 5.417, 16.67], [6.44, 7.336, 23.024], [6.321, 0.353, 20.866], [6.439, 0.336, 23.023], [4.813, 5.369, 15.8], [7.553, 5.585, 22.738], [10.321, 7.341, 24.494], [0.828, 7.252, 20.853], [3.775, 2.085, 24.126], [5.025, 2.092, 22.541], [5.07, 3.84, 24.496], [5.071, 0.338, 24.496], [5.024, 5.595, 22.54], [5.834, 1.018, 16.83], [6.79, 5.508, 13.915], [0.046, 8.857, 16.42], [2.13, 3.858, 16.326], [0.603, 5.445, 18.869], [2.488, 4.408, 13.279], [9.566, 2.693, 14.984], [2.829, 0.226, 13.972], [3.057, 10.391, 16.311], [6.1, 7.696, 15.337], [0.185, 4.63, 14.556], [2.688, 6.17, 17.524], [6.346, 3.757, 20.868], [9.105, 3.409, 20.286], [3.878, 8.385, 17.392], [3.785, 7.752, 20.124], [9.823, 6.507, 13.568], [3.847, 2.181, 20.269], [8.728, 8.286, 14.582]]}, "structure_after_r2SCAN": {"cell_angstrom": [10.5, 10.5, 30.0], "elements": "O Si O Si O O O Si Si Si Si O O O O O O O Si O O O O O O O O Si Si O O O Si Si Si Si O O O O O Si O Si Si O O Si O O O Si Si Si O O Si O O O O O O O O O O Si Si O O Si O O O Hf Hf O O O O Hf Hf O O Hf O O O Hf Hf O Hf O O O O O O Hf Hf Hf O Hf Hf O O O O O O O O O Hf Hf Hf O O O O Hf Hf O O O Hf O O Hf O Hf Hf O Hf O O O O Hf O O O O Ba O Pr O O Pr Pr Pr O O O O O O Pr O Pr Ba O", "tags": "0001110010001000011100110010001011000011000011100001111111001111101111101221112211222212211111211122221112111111111222212222221111212121221222221111111111111111111", "positions_angstrom": [[5.39, 8.342, 6.082], [2.246, 3.444, 6.165], [2.34, 6.485, 8.15], [0.78, 8.855, 11.452], [9.008, 5.247, 10.882], [6.128, 9.878, 12.256], [1.194, 2.421, 5.448], [0.856, 8.887, 6.664], [7.722, 4.422, 10.326], [4.861, 2.137, 6.78], [2.404, 6.354, 6.52], [0.125, 1.775, 7.773], [9.981, 9.086, 10.442], [1.341, 10.381, 6.226], [5.27, 7.155, 8.397], [6.27, 3.005, 6.792], [5.158, 4.375, 8.64], [3.31, 3.509, 10.489], [1.046, 1.466, 11.57], [6.019, 7.28, 12.392], [3.773, 2.955, 5.873], [7.704, 4.504, 8.676], [8.278, 8.638, 16.618], [4.377, 5.182, 12.738], [3.962, 6.274, 6.152], [1.108, 8.76, 8.261], [1.986, 8.145, 10.558], [6.443, 4.4, 7.645], [5.823, 9.786, 6.695], [7.312, 9.922, 6.106], [8.066, 0.284, 10.649], [1.628, 7.661, 5.925], [6.339, 5.764, 15.279], [6.436, 0.342, 13.502], [0.986, 2.712, 8.753], [5.941, 8.342, 9.253], [6.418, 5.698, 6.653], [5.719, 9.681, 8.324], [1.342, 10.368, 11.827], [0.487, 8.09, 12.791], [4.353, 1.982, 8.331], [0.433, 1.247, 6.269], [5.031, 0.62, 6.222], [8.786, 10.09, 6.659], [7.628, 8.429, 15.168], [4.926, 8.517, 10.466], [3.817, 8.808, 12.917], [1.553, 7.498, 9.163], [9.752, 8.802, 6.396], [9.444, 0.815, 5.807], [1.853, 4.984, 5.83], [5.836, 5.671, 12.474], [0.086, 5.196, 10.371], [5.133, 8.595, 12.07], [9.945, 1.747, 11.927], [1.943, 2.144, 12.701], [8.368, 1.568, 11.531], [7.854, 2.862, 10.729], [0.121, 3.906, 9.4], [8.699, 10.322, 8.274], [7.533, 8.345, 9.623], [6.465, 5.042, 11.091], [5.108, 0.949, 14.143], [0.273, 6.538, 9.507], [1.351, 1.737, 9.997], [2.088, 3.343, 7.764], [0.903, 5.153, 11.727], [8.619, 9.583, 9.733], [4.129, 3.309, 9.238], [7.183, 9.93, 14.655], [7.602, 1.414, 12.968], [5.295, 6.881, 6.795], [7.397, 2.46, 15.768], [7.941, -0.393, 24.26], [7.612, 8.357, 22.446], [9.976, 4.611, 20.149], [5.515, 8.298, 19.989], [8.337, 5.07, 18.926], [10.381, -0.388, 24.209], [5.084, 8.363, 22.25], [1.059, 3.241, 20.691], [0.225, 1.41, 20.079], [1.25, 3.107, 22.735], [2.69, 3.106, 24.261], [5.131, 6.611, 24.208], [9.086, 4.857, 23.835], [7.512, 5.41, 16.322], [7.94, 3.107, 24.264], [2.363, 1.357, 22.447], [7.627, 1.308, 20.136], [7.743, 3.51, 17.381], [4.328, 9.375, 18.806], [8.225, 6.898, 17.934], [5.816, 4.201, 18.011], [2.69, -0.394, 24.261], [3.742, 1.788, 17.166], [9.195, 0.191, 19.751], [9.937, 6.452, 16.81], [7.613, 1.358, 22.448], [3.835, 4.856, 23.836], [3.836, 8.355, 23.835], [6.5, 3.108, 22.736], [0.859, 0.581, 15.336], [5.551, 4.824, 19.933], [0.554, 8.513, 19.593], [2.362, 8.357, 22.447], [9.726, 3.34, 16.859], [3.667, 4.037, 19.292], [1.223, 6.225, 14.882], [7.118, 1.786, 18.34], [0.706, -0.906, 17.795], [9.29, 7.752, 19.291], [6.3, 7.655, 18.213], [1.93, 7.544, 18.483], [3.909, 3.849, 17.094], [1.249, -0.393, 22.736], [9.086, 1.357, 23.837], [10.381, 3.112, 24.205], [10.335, 1.364, 22.251], [6.477, 6.52, 20.638], [7.941, 6.607, 24.26], [1.25, 6.607, 22.733], [9.086, 8.357, 23.836], [2.69, 6.605, 24.259], [10.334, 8.366, 22.249], [10.334, 4.866, 22.25], [2.348, 5.706, 19.334], [1.409, 1.651, 18.535], [1.298, -0.323, 20.595], [1.925, 0.491, 17.038], [2.363, 4.855, 22.446], [0.68, 4.811, 16.414], [6.5, 6.607, 22.735], [6.408, -0.347, 20.551], [6.499, -0.394, 22.734], [4.883, 5.226, 15.707], [7.613, 4.856, 22.449], [10.381, 6.612, 24.206], [0.957, 6.497, 20.608], [3.835, 1.356, 23.837], [5.085, 1.363, 22.252], [5.13, 3.111, 24.208], [5.131, -0.392, 24.207], [5.084, 4.866, 22.251], [5.861, 0.328, 16.821], [6.845, 5.311, 13.756], [0.314, 8.281, 15.783], [2.326, 3.632, 15.696], [0.661, 4.769, 18.576], [2.403, 4.432, 13.501], [9.5, 2.102, 14.902], [2.945, 0.137, 13.881], [3.027, 9.504, 16.016], [6.277, 7.458, 15.261], [-0.164, 4.118, 14.41], [2.738, 5.512, 17.31], [6.335, 3.067, 20.632], [9.106, 2.796, 20.103], [3.959, 7.632, 17.203], [4.165, 6.649, 19.612], [9.767, 6.057, 13.328], [3.802, 1.346, 19.996], [8.808, 7.884, 14.274]]}, "notes_on_the_results": {"known_limit": "Where our DFT code holds a lanthanide's 4f shell in the core, it uses pslibrary's PAW files with an added f projector. That projector was set by agreement with VASP, so a repeat in VASP isn't wholly independent. "}, "run_times": ["melt and quench of 2 cells with the learned potential PET-MAD, 64 runs (163 atoms): 4,009 to 5,451 s each on 4 vCPUs (AMD EPYC).", "r²SCAN relaxation in our DFT code, 128 runs (163 atoms): 138 to 1,197 s each on 16 vCPUs (AMD EPYC, Intel Xeon).", "HSE06 single point in our DFT code, 4 runs (163 atoms): 580 to 788 s each on 16 vCPUs (AMD EPYC)."]}